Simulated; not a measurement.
{"formula": "Tl2CdCl2F2", "space_group": "I4/mmm", "property": "relaxed structure and formation energy", "method": {"name": "r²SCAN", "program": "our DFT code", "known_error": "On oxides and halides in our tests, it missed measured formation enthalpies by 0.07 eV per atom and volumes by 1% on average. Its competing phases and elements may have used any of our builds. Put on one zero, their energies agreed within 0.13 meV per atom in nine of ten, but about one magnetic run in fifty ended in another state."}, "notes": ["A learned potential took the relaxation's first steps, and DFT finished it. No distortion of lower symmetry was looked for, except any that an order of spins or orbitals brings, so the crystal may be unstable against one.", "The values with spin–orbit coupling rest on a further run, with no atom moved. All the others leave it out. In our tests on six compounds, our DFT code and VASP differed by 0.01 eV per atom on average in the coupling's effect on the formation energy.", "The hull is built from a list of measured and predicted phases of these elements, in the same method. Most of those were relaxed by a learned potential and then loosely by DFT, which in a few left the potential's cell as it was.", "Without spin–orbit coupling, which lowers free atoms of Tl, Pb, Bi and Po, the cohesive energy is too high.", "The formation energy is relative to hcp Tl, hcp Cd, Cl₂ molecules and F₂ molecules.", "Our list of phases has no other structure of this formula, so none was compared.", "Without spin–orbit coupling, the gap in r²SCAN of a halide of Tl or Pb is typically about 10% too narrow.", "With spin–orbit coupling a gap in r²SCAN is usually too narrow, so it needn't be nearer the real one than the gap without."], "values": {"formation_energy_eV_per_atom": -1.745, "energy_above_hull_meV_per_atom": 0, "cohesive_energy_eV_per_atom": 3.11, "band_gap_eV": 3.17, "gap_is_direct": false, "least_direct_gap_eV": 3.9, "density_g_per_cm3": 6.47, "volume_Å3_per_atom": 23.09, "magnetic_order": "none", "formation_energy_with_spin_orbit_eV_per_atom": -1.69, "band_gap_with_spin_orbit_eV": 3.06, "least_direct_gap_with_spin_orbit_eV": 3.69, "dimensions_of_bonding": 3, "is_polar": false, "nearest_neighbours_Å": {"Cd–F": 2.27, "Cd–Cl": 2.59, "Tl–F": 3.04}, "neighbours": {"Tl": "4 F at 3.04 Å and 5 Cl (4 at 3.25 and 1 at 3.26 Å)", "Cd": "4 F at 2.27 Å and 2 Cl at 2.59 Å [CdF₄Cl₂ octahedron]", "Cl": "1 Cd at 2.59 Å and 5 Tl (4 at 3.25 and 1 at 3.26 Å)", "F": "2 Cd at 2.27 Å (180° apart) and 4 Tl at 3.04 Å"}, "shortest_distances_of_other_pairs_Å": {"Tl–Cd": 3.79}, "lowest_mixture_of_other_formulas": [{"formula": "TlCl", "space_group": "Cmcm", "share_of_atoms": 0.571, "formation_energy_eV_per_atom": -1.178, "structure_is_from": "the Materials Project"}, {"formula": "CdF2", "space_group": "Fm-3m", "share_of_atoms": 0.429, "formation_energy_eV_per_atom": -2.495, "structure_is_from": "the Materials Project"}], "energy_above_that_mixture_meV_per_atom": -2}, "structure": {"cell": {"a": 4.531, "c": 15.75}, "sites": [["Tl", "4e", 0, 0, 0.3715], ["Cd", "2a", 0, 0, 0], ["Cl", "4e", 0, 0, 0.1642], ["F", "4c", 0, 0.5, 0]], "relaxed_in": "r²SCAN", "before_relaxation": {"source": "a calculated one from the Alexandria database", "space_group": "I4/mmm", "cell": {"a": 4.613, "c": 16.108}, "sites": [["Tl", "4e", 0, 0, 0.3699], ["Cd", "2a", 0, 0, 0], ["Cl", "4e", 0, 0, 0.1617], ["F", "4c", 0, 0.5, 0]]}}, "notes_on_the_results": {"notes": ["Through its 5 Cl and 4 F, Tl shares faces with 5 Tl and 4 Cd, edges with 4 Tl, and corners with 8 Tl and 1 Cd. Through its 2 Cl and 4 F, Cd shares faces with 8 Tl, and corners with 2 Tl and 4 Cd (Cd–F–Cd 180°).", "No moments survive from a start with parallel spins.", "The band gap is indirect, from the zone-boundary point k = (0.5, 0, 0.5) to the zone-boundary point k = (0, 0, 1). The least direct gap lies at a point near k = (0.5, 0, 0). Here k is in the reciprocal axes of the conventional cell."]}, "run_times": {"relaxation_and_ground_state": ["The learned potential PET-MAD, first guess at the structure, which DFT may not use (7 atoms): 16 s on 4 vCPUs (AMD EPYC).", "Our DFT code, r²SCAN single point, 2 runs (7 atoms): 5 s (36 k-points) and 10 s (75 k-points, spin-polarised) on 4 vCPUs.", "Our DFT code, r²SCAN relaxation, 2 runs (7 atoms): 15 s (75 k-points, 6 steps) and 17 s (243 k-points, 2 steps) on 4 vCPUs (Intel Xeon).", "Our DFT code, r²SCAN single point with band energies, 2 runs (7 atoms, 75 k-points): 11 s (bands at 26 k-points) and 15 s (bands at 56 k-points) on 4 vCPUs (Intel Xeon).", "Our DFT code, r²SCAN+SOC single point with band energies (7 atoms, 36 k-points, bands at 11 k-points): 9 s on 4 vCPUs (AMD EPYC).", "Our DFT code, r²SCAN+SOC single point with band energies (7 atoms, 36 k-points, with a search for the band edges over many further k-points): 5 s on 16 vCPUs (AMD EPYC).", "Together these used 7.9 vCPU-minutes."]}}